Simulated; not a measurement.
{"series": "Ions by the loss of CO from MCp(CO)(NCMe), in the gas", "what_changes": "the central atom, M", "about": "These values are gathered from the members' own records, and the series may have further members that aren't given here. A pair of members is compared in the methods that have both. The methods disagree on it if two put it in opposite orders, each by more than any stated margin, and it's otherwise too close to tell if one is within that margin. Signs are counted likewise. A percentage is null where the mean size is within the margin. Agreement between methods doesn't show that they're right.", "quantities": [{"quantity": "the threshold at 0 K of dissociative ionisation, in eV", "methods_and_checks": ["A threshold is the least energy that an electron has to bring for the parts at rest, with no barrier or resonance calculated, and a negative one means that the step gives out energy. Single points in PySCF, in a triple-zeta basis with diffuse functions (quadruple zeta for CCSD(T)), on ωB97X-D3(BJ) structures, with a shared spin–orbit shift and, unless the value is vertical, zero-point energy. A member may never have been made. Each ion has the lowest form that any start reached. Other isomers weren't searched for, and may lie lower. The check that follows covers only the members that are marked as within it. On 16 measured thresholds of dissociative ionisation (of halomethanes, three hydrides and three carbonyls), ωB97M-V is off by a mean of 0.25 eV (2.1%), which passes the limit of 3% that was set beforehand, as do its trends."], "members": [{"member": "e⁻ + MnCp(CO)(NCMe) → MnCp(NCMe)⁺ (rearranged) + CO + 2 e⁻", "note": "MnCp(CO)(NCMe) has 1 further Mn–C contact at a bonding distance (2.03 Å). MnCp(NCMe)⁺ has 1 stretched or broken Mn–C bond (3.19 Å). So this value isn't comparable with an intact ion's. The methods disagree on the spin of MnCp(CO)(NCMe): the singlet is lower in B2GP-PLYP-D3(BJ), by up to 0.51 eV. The relaxed MnCp(CO)(NCMe) is taken as the triplet in every method. In the reference determinant of B2GP-PLYP-D3(BJ), MnCp(CO)(NCMe) is a mixture of spins (⟨S²⟩ is 2.78, against 2.00 for a pure triplet), which makes B2GP-PLYP-D3(BJ) less sure.", "ωB97M-V": 5.46, "PBE0-D3(BJ)": 5.75, "r²SCAN-D4": 6.59, "B2GP-PLYP-D3(BJ)": 5.45}, {"member": "e⁻ + CoCp(CO)(NCMe) → CoCp(NCMe)⁺ (rearranged) + CO + 2 e⁻", "note": "CoCp(NCMe)⁺ has 1 stretched or broken Co–C bond (3.11 Å). So this value isn't comparable with an intact ion's. The triplet of CoCp(CO)(NCMe) lies too close to its singlet to be sure of its spin.", "ωB97M-V": 6.47, "PBE0-D3(BJ)": 6.74, "r²SCAN-D4": 7.64, "B2GP-PLYP-D3(BJ)": 7.96}, {"member": "e⁻ + RhCp(CO)(NCMe) → RhCp(NCMe)⁺ (rearranged) + CO + 2 e⁻", "note": "RhCp(NCMe)⁺ has 1 stretched or broken Rh–C bond (3.19 Å). So this value isn't comparable with an intact ion's. ωB97M-V lies 0.33 eV outside the other functionals' range for this value, so the main value is unsure. In smaller compounds of transition metals where it did so, CCSD(T) usually lay towards the others.", "ωB97M-V": 7.52, "PBE0-D3(BJ)": 7.85, "r²SCAN-D4": 8.11, "B2GP-PLYP-D3(BJ)": 8.04}, {"member": "e⁻ + IrCp(CO)(NCMe) → IrCp(NCMe)⁺ (rearranged) + CO + 2 e⁻", "note": "IrCp(CO)(NCMe) has 1 further Ir–C contact at a bonding distance (2.06 Å). IrCp(NCMe)⁺ has 1 stretched or broken Ir–C bond (3.16 Å). So this value isn't comparable with an intact ion's. ωB97M-V lies 0.39 eV outside the other functionals' range for this value, so the main value is unsure. In smaller compounds of transition metals where it did so, CCSD(T) usually lay towards the others.", "ωB97M-V": 8.35, "PBE0-D3(BJ)": 8.73, "r²SCAN-D4": 8.96, "B2GP-PLYP-D3(BJ)": 8.8}], "agreement": {"margin": 0.05, "all methods": {"on_each_member's_sign": {"agree": 4, "disagree": 0}, "on_each_pair's_order": {"agree": 6, "disagree": 0}}, "PBE0-D3(BJ) against ωB97M-V": {"on_each_member's_sign": {"agree": 4, "disagree": 0}, "on_each_pair's_order": {"agree": 6, "disagree": 0}, "mean_difference": 0.318, "mean_absolute_difference_as_percent_of_the_mean_size": 4.6, "mean_absolute_difference_in_changes_between_members_as_percent_of_their_mean_size": 3.8}, "r²SCAN-D4 against ωB97M-V": {"on_each_member's_sign": {"agree": 4, "disagree": 0}, "on_each_pair's_order": {"agree": 6, "disagree": 0}, "mean_difference": 0.875, "mean_absolute_difference_as_percent_of_the_mean_size": 12.6, "mean_absolute_difference_in_changes_between_members_as_percent_of_their_mean_size": 23.3}, "B2GP-PLYP-D3(BJ) against ωB97M-V": {"on_each_member's_sign": {"agree": 4, "disagree": 0}, "on_each_pair's_order": {"agree": 6, "disagree": 0}, "mean_difference": 0.613, "mean_absolute_difference_as_percent_of_the_mean_size": 8.9, "mean_absolute_difference_in_changes_between_members_as_percent_of_their_mean_size": 47.0}}}, {"quantity": "the threshold at 0 K of dissociative attachment, with the electron on what remains, in eV", "methods_and_checks": ["A threshold is the least energy that an electron has to bring for the parts at rest, with no barrier or resonance calculated, and a negative one means that the step gives out energy. Single points in PySCF, in a triple-zeta basis with diffuse functions (quadruple zeta for CCSD(T)), on ωB97X-D3(BJ) structures, with a shared spin–orbit shift and, unless the value is vertical, zero-point energy. A member may never have been made. Each ion has the lowest form that any start reached. Other isomers weren't searched for, and may lie lower. Thresholds of attachment aren't checked against measurements."], "members": [{"member": "e⁻ + MnCp(CO)(NCMe) → MnCp(NCMe)⁻ (rearranged) + CO", "note": "MnCp(CO)(NCMe) has 1 further Mn–C contact at a bonding distance (2.03 Å). MnCp(NCMe)⁻ has 1 stretched or broken Mn–N bond (3.34 Å), 1 stretched or broken C–C bond (3.75 Å) and 1 new Mn–C contact at a bonding distance (2.13 Å). So this value isn't comparable with an intact ion's. That form came from a start with a ligand already split, which anions with most other ligands didn't have. The methods disagree on the spin of MnCp(CO)(NCMe): the singlet is lower in B2GP-PLYP-D3(BJ), by up to 0.51 eV. The relaxed MnCp(CO)(NCMe) is taken as the triplet in every method. In the reference determinant of B2GP-PLYP-D3(BJ), MnCp(CO)(NCMe) is a mixture of spins (⟨S²⟩ is 2.78, against 2.00 for a pure triplet), which makes B2GP-PLYP-D3(BJ) less sure.", "ωB97M-V": -1.79, "PBE0-D3(BJ)": -1.22, "r²SCAN-D4": -0.46, "B2GP-PLYP-D3(BJ)": -1.71}, {"member": "e⁻ + CoCp(CO)(NCMe) → CoCp(NCMe)⁻ (rearranged) + CO", "note": "CoCp(NCMe)⁻ has 1 stretched or broken Co–N bond (3.08 Å), 1 stretched or broken C–C bond (2.81 Å) and 1 new Co–C contact at a bonding distance (1.96 Å). So this value isn't comparable with an intact ion's. That form came from a start with a ligand already split, which anions with most other ligands didn't have. ωB97M-V lies 0.51 eV outside the other functionals' range for this value, so the main value is unsure. In smaller compounds of transition metals where it did so, CCSD(T) usually lay towards the others. The double hybrid lies 0.71 eV outside the other functionals' range for this value. Either side may be wrong, as where one determinant describes a species badly. Its own record has more doubts.", "ωB97M-V": -1.09, "PBE0-D3(BJ)": -0.58, "r²SCAN-D4": -0.27, "B2GP-PLYP-D3(BJ)": 0.45}, {"member": "e⁻ + RhCp(CO)(NCMe) → RhCp(NCMe)⁻ (rearranged) + CO", "note": "RhCp(NCMe)⁻ has 1 stretched or broken Rh–N bond (3.17 Å), 1 stretched or broken C–C bond (2.85 Å) and 1 new Rh–C contact at a bonding distance (2.06 Å). So this value isn't comparable with an intact ion's. That form came from a start with a ligand already split, which anions with most other ligands didn't have. ωB97M-V lies 0.47 eV outside the other functionals' range for this value, so the main value is unsure. In smaller compounds of transition metals where it did so, CCSD(T) usually lay towards the others.", "ωB97M-V": -0.54, "PBE0-D3(BJ)": -0.07, "r²SCAN-D4": -0.03, "B2GP-PLYP-D3(BJ)": -0.01}, {"member": "e⁻ + IrCp(CO)(NCMe) → IrCp(NCMe)⁻ (rearranged) + CO", "note": "IrCp(CO)(NCMe) has 1 further Ir–C contact at a bonding distance (2.06 Å). IrCp(NCMe)⁻ has 1 stretched or broken Ir–N bond (3.16 Å), 1 stretched or broken C–C bond (2.85 Å) and 1 new Ir–C contact at a bonding distance (2.08 Å). So this value isn't comparable with an intact ion's. That form came from a start with a ligand already split, which anions with most other ligands didn't have. ωB97M-V lies 0.45 eV outside the other functionals' range for this value, so the main value is unsure. In smaller compounds of transition metals where it did so, CCSD(T) usually lay towards the others.", "ωB97M-V": -0.51, "PBE0-D3(BJ)": 0.03, "r²SCAN-D4": 0.07, "B2GP-PLYP-D3(BJ)": -0.06}], "agreement": {"margin": 0.05, "all methods": {"on_each_member's_sign": {"agree": 1, "disagree": 2, "too_close_to_tell": 1}, "on_each_pair's_order": {"agree": 3, "disagree": 2, "too_close_to_tell": 1}}, "PBE0-D3(BJ) against ωB97M-V": {"on_each_member's_sign": {"agree": 3, "disagree": 0, "too_close_to_tell": 1}, "on_each_pair's_order": {"agree": 5, "disagree": 0, "too_close_to_tell": 1}, "mean_difference": 0.523, "mean_absolute_difference_as_percent_of_the_mean_size": 53.2, "mean_absolute_difference_in_changes_between_members_as_percent_of_their_mean_size": 7.5}, "r²SCAN-D4 against ωB97M-V": {"on_each_member's_sign": {"agree": 2, "disagree": 1, "too_close_to_tell": 1}, "on_each_pair's_order": {"agree": 5, "disagree": 0, "too_close_to_tell": 1}, "mean_difference": 0.81, "mean_absolute_difference_as_percent_of_the_mean_size": 82.4, "mean_absolute_difference_in_changes_between_members_as_percent_of_their_mean_size": 61.5}, "B2GP-PLYP-D3(BJ) against ωB97M-V": {"on_each_member's_sign": {"agree": 2, "disagree": 1, "too_close_to_tell": 1}, "on_each_pair's_order": {"agree": 3, "disagree": 2, "too_close_to_tell": 1}, "mean_difference": 0.65, "mean_absolute_difference_as_percent_of_the_mean_size": 66.2, "mean_absolute_difference_in_changes_between_members_as_percent_of_their_mean_size": 101.6}}}]}